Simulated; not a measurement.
{"step": "TaNCl4* → TaCl4* + N*", "face": "ε-TaN(10-11)", "about": "Part of a network of reactions for the thermal atomic layer deposition of TaN on itself. The slab was cut from the crystal at rev-vdW-DF2's lattice (a = 5.210, c = 2.913 Å), and is 9.2 Å thick, with its lowest 58% of atoms held and N outermost. In rev-vdW-DF2 it had the lowest surface energy of 12 endings with the film's own formula, of 4 low-index faces that aren't polar, each in its smallest cell. In rev-vdW-DF2's tests of this slab with Cl, CO and an adatom, a finer k-mesh than the energies' moved an energy of adsorption by up to 0.02 eV (0.7%), a wider cell (where the site was the same) by 0.006 eV (0.3%), and more held layers by 0.03 eV (1.1%), where the percentages are of those energies' mean size. Vibrations are taken on a rigid slab, so by the reduced mass the stretch of a bond to one of its N, other than H's, can be a quarter or more too low. The film is taken to be this form of the crystal, though it may grow in another, or be amorphous.", "method": "Plane-wave PAW DFT in our DFT code. rev-vdW-DF2 made the structures and vibrations, from starts that learned potentials proposed, and r²SCAN+rVV10, optB88-vdW and RPBE are single points on those structures. optB88-vdW is close kin to rev-vdW-DF2, so their agreement shows little, and RPBE has no dispersion, so it binds large fragments too weakly. A star marks what is adsorbed. Each fragment is alone in its cell on a clean face, where a film that grows is crowded and rough. Energies are electronic, with no zero-point energy unless they say so. The slab is Ta48N48, with its lowest 56 atoms held, in a cell of 1.12 nm² by 25 Å, with a dipole correction. Its k-mesh is 2×2 shifted for structures and 3×3 shifted for energies, which are extrapolated from a Gaussian smearing of 0.2 eV. Each energy had a search for lower electronic states. rev-vdW-DF2's also tested for a magnet, and the other methods have spin only where it found one. Wavenumbers are with the slab held still, so by the reduced mass the stretch of a bond to one of its atoms is too low, by up to about half where that atom is much the lighter. Reactants and products are each at their lowest found, and apart, from runs that aren't among those timed here. Atoms count as bonded within 1.22 times the sum of their covalent radii plus 0.1 Å, and hollows of different stacking aren't told apart.", "search": "The learned potential PET-MAD began 36 scans and 80 guesses with the bonds half made, and refined the lowest. Another learned potential climbed from 32 copies of the lowest tops. A second search began from a low pose of TaNCl4* that DFT had relaxed, and DFT also tried pulling that apart. DFT tried 1 of the lowest paths, and a lower one may exist. Moves between sites and conformers are taken to be faster than the step. One calculator jumped between all these structures, which is the likely cause of any warning on its trajectory's energy.", "known_errors": ["Against 15 barriers of small molecules on Ru, Rh, Ir and NiAl, derived from measurements (three are those of functionals that match molecular beams, one of them RPBE), the mean absolute error was 0.41 eV (46% of the mean size) in rev-vdW-DF2, 0.50 (55%) in r²SCAN+rVV10, 0.35 (39%) in optB88-vdW and 0.16 (18%) in RPBE. On average rev-vdW-DF2 put the 7 from the gas 0.56 eV (77%) too low, the 5 splittings on the surface 0.29 eV (31%) too low and the 3 recombinations 0.28 eV (22%) too high. In rev-vdW-DF2, 29 differences between them of over 0.2 eV (0.87 on average) were 58% off, and 86% had the right sign. So rev-vdW-DF2 missed our pass mark (0.2 eV and 25%, with differences under 50% off and 85% right in sign). RPBE met it. Trends between faces are barely tested. No measured case had a halogen, a precursor or a large ligand, or was on Mo or a silicide.", "In all 26 whole reactions that were checked against tabulated enthalpies (of metal halides, carbonyls and RuO₄), all four methods put the way from the gaseous precursor to the film too far uphill, by a mean 1.6 to 1.9 eV a molecule (47% to 57% of the mean size). Their spread doesn't show this error, and how it's shared among the steps is unknown.", "A random 162 steps were searched again on PET-MAD alone, about three times as hard and from another seed. In rev-vdW-DF2 its top was over 0.1 eV lower (about 14% of a typical barrier) in 24, and that much higher in 11. Only 10 of the lower ones were converged saddles that lead to the products, and those were at most 0.5 eV lower.", "As a test of the program alone, VASP made r²SCAN+rVV10 single points on the same structures for 1099 steps of smaller fragments without spin. Its barriers differed from our DFT code's by a mean 0.004 eV (0.6% of their mean size), and by at most 0.03."], "outcome": "On the lowest proposed path DFT couldn't converge this step's saddle, so the barrier is only an estimate, which may be too high or too low. The top is no stationary point: DFT relaxed it with its reacting coordinates held where PET-MAD's path was highest, and with springs on any other bond within the adsorbate that was about to part. ", "reaction_energy_eV": {"r²SCAN+rVV10": -1.02, "optB88-vdW": -0.9, "RPBE": -0.62, "signs": "agree"}, "in_rev-vdW-DF2": {"apart": {"TaNCl4*": "Ta to 1 Ta; Cl to 1 Ta (×2); N to 2 Ta", "TaCl4*": "Ta to 2 N and 4 Ta; Cl to 1 Ta (×2); Cl to 2 Ta", "N*": "N to 3 Ta"}, "at_the_top": {"bonds_to_the_slab_Å": {"Ta1–N(s)": [2.04, 2.32], "Ta1–Ta(s)": [3.0, 3.19, 3.22], "Cl2–Ta(s)": [2.46], "Cl5–Ta(s)": [2.51], "N6–Ta(s)": [1.94, 2.03]}, "own_bonds_Å": {"Ta1–Cl2": 2.49, "Ta1–Cl3": 2.35, "Ta1–Cl4": 2.33, "Ta1–Cl5": 2.96}, "bader_charge_e": -1.48, "bader_charges_e": {"Ta1": 2.13, "Cl2": -0.57, "Cl3": -0.53, "Cl4": -0.54, "Cl5": -0.63, "N6": -1.34}, "work_function_eV": {"clean": 4.28, "with_it": 5.21}, "d_band_centre_of_the_bonded_atoms_when_clean_eV": 0.9, "largest_move_of_a_slab_atom_Å": 0.14, "wavenumbers_cm-1": "106i 38i 25 63 98 114 133 150 163 168 248 251 260 285 324 344 510 612", "structure_Å": "Ta1 0.00 0.00 1.33; Cl2 2.31 0.65 1.97; Cl3 -0.41 2.00 2.50; Cl4 -0.52 -1.30 3.20; Cl5 1.82 -2.33 1.20; N6 -2.41 1.26 0.44; Ta(s) -1.58 0.38 -1.19; Ta(s) 0.43 -2.29 -0.89; N(s) 0.46 0.97 -0.73; Ta(s) 2.62 0.39 -0.45; N(s) -1.05 -1.27 0.14; Ta(s) -2.80 2.93 -0.47"}}, "run_times": ["a search for a fragment's poses with the learned potential PET-MAD (102 atoms): 858 s on 16 vCPUs (AMD EPYC).", "a search for a step's saddles with the learned potential PET-MAD, 2 runs (102 atoms): 2,578 to 4,134 s each on 16 vCPUs (AMD EPYC).", "rev-vdW-DF2 search for a saddle and its ends in our DFT code, with the learned potential PET-MAD choosing the steps, 3 runs (102 atoms): 2,203 to 5,688 s each on 16 vCPUs (Intel Xeon).", "rev-vdW-DF2 relaxation of a slab in our DFT code (96 atoms): 72 s on 16 vCPUs (AMD EPYC).", "rev-vdW-DF2 single point on a slab in our DFT code, with a search for lower electronic states, 3 runs (96 to 102 atoms): 51 to 1,028 s each on 16 vCPUs (AMD EPYC, Intel Xeon).", "r²SCAN+rVV10 single point on a slab in our DFT code, with a search for lower electronic states, 2 runs (96 to 102 atoms): 255 to 514 s each on 16 vCPUs (AMD EPYC, Intel Xeon).", "optB88-vdW single point on a slab in our DFT code, with a search for lower electronic states, 2 runs (96 to 102 atoms): 78 to 105 s each on 16 vCPUs (AMD EPYC).", "RPBE single point on a slab in our DFT code, with a search for lower electronic states, 2 runs (96 to 102 atoms): 153 to 240 s each on 16 vCPUs (Intel Xeon).", "searches for saddles and their ends with a learned potential, and not DFT (102 atoms): 33 s on one shared H100.", "rev-vdW-DF2 force constants of an adsorbate by finite differences in our DFT code (102 atoms): 2,532 s on 16 vCPUs (Intel Xeon)."]}